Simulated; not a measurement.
{"formula": "Cs3Pr2PmS6", "space_group": "C2/m", "property": "self-trapping of a carrier as a small polaron", "of": {"carrier": "electron"}, "method": {"name": "r²SCAN+rVV10 supercell at one k-point, searched from several distortions in PBEsol, with the carrier's self-interaction avoided by taking its energy from an orbital of the distorted, neutral cell and its forces from a run with a twentieth of it", "program": "VASP 6.6.1, with our DFT code for the permittivities", "known_error": "In 34 cases in oxides and halides, of which only three were free holes, it agreed with measurement on whether a carrier traps itself."}, "notes": ["Only a few of the crystal's bonds and sites were distorted, so a trap elsewhere isn't ruled out.", "The remaining notes are on the crystal's structure and ground state.", "Pr and Pm are calculated as trivalent, with their 4f electrons held in the core, so those moments and levels are left out. Their PAW files are pslibrary's, regenerated with an added f projector that was set by agreement with VASP.", "The gap in r²SCAN+rVV10 is usually too narrow, but the 4f levels that are left out, above all Pr's and Tb's, can really lie inside a wide gap, and make the real one narrower still."], "values": {"trapping_energy_eV": 0.0}, "structure": {"cell": {"a": 7.309, "b": 12.66, "c": 8.42, "beta": 106.81}, "sites": [["Cs", "2a", 0, 0, 0], ["Cs", "4g", 0, 0.3327, 0], ["Pr", "4h", 0, 0.1667, 0.5], ["Pm", "2d", 0, 0.5, 0.5], ["S", "4i", 0.2336, 0, 0.6893], ["S", "8j", 0.2278, 0.3352, 0.6891]], "relaxed_in": "r²SCAN+rVV10", "starting_structure": "a calculated one from the Alexandria database"}, "ground_state": {"method": "r²SCAN+rVV10", "program": "our DFT code", "energy_above_hull_meV_per_atom": 3, "magnetic_order_without_4f_moments": "none"}, "notes_on_the_results": {"notes": ["The supercell has 48 atoms, and its images lie 11.9 Å apart. In that cell, at one mean-value k-point, away from Γ, VASP relaxed three starting distortions with PBEsol, in which none bound the electron, and then the likeliest of them with r²SCAN+rVV10. In r²SCAN+rVV10, at that k-point, the undistorted cell's lowest empty orbital is 51% on Pr, 27% on Pm, 12% on S and 10% on Cs, counting only what lies within spheres about the atoms, which would miss much of it if it is s-like.", "No self-trapped electron was found. From the likeliest starting structure it spread too far to count as localised in both functionals, even when the forces that it exerts on the atoms were artificially increased. So the trapping energy is given as 0. A large polaron, wider than the cell, isn't ruled out.", "A starting distortion around a single atom was calculated for Pr and Pm, and for no other element. The 4f shell of Pm and Pr is frozen, so the electron can't go into it here. If it does in the real crystal, it is trapped more deeply."]}, "run_times": {"this_property": ["Our DFT code, r²SCAN single point, 2 runs (12 atoms): 15 s (30 k-points) and 28 s (100 k-points) on 4 vCPUs (Intel Xeon).", "Our DFT code, r²SCAN single point with band energies, 2 runs (12 atoms, 30 k-points): 12 s (bands at 77 k-points) and 14 s (bands at 51 k-points) on 16 vCPUs (Intel Xeon).", "Our DFT code, r²SCAN single point with band energies (12 atoms, 30 k-points, bands at 36 k-points): 29 s on 4 vCPUs (Intel Xeon).", "Our DFT code, r²SCAN DFPT Γ-point phonons, permittivity and Born charges with their ground state (12 atoms, 45 k-points, 288-point k-mesh for the field's response in a reduced basis, 336-point k-mesh for the sum of the electric susceptibility): 4.1 min on 16 vCPUs (AMD EPYC).", "pydefect, finite-size charge corrections: 2 s on 4 vCPUs (AMD EPYC)."]}}